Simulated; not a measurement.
{"formula": "Cu3Co3Te2O16", "space_group": "P1", "property": "Bader charges", "method": {"name": "r²SCAN+U (U = 2.3 eV on Co), with Bader's analysis of the density", "program": "our DFT code", "known_error": "In our tests on over 100 crystals, our DFT code's and VASP's mean charges of an element differed by 0.01 e in the median, and by about 0.3 e at most, in perchlorates, where our DFT code's match a calculation with all the electrons."}, "notes": ["Sites are numbered by element in the order of the structure's list, and are given only where an element's atoms differ by 0.05 e or more.", "A Bader charge is not an oxidation state: in a salt it's usually smaller, and in an alloy it also counts how the atoms share the space.", "Our own script averages the atoms' charges, and gives any maximum of the density on a bond between two like atoms of a non-metal or metalloid to those atoms.", "The values leave out spin–orbit coupling.", "The remaining notes are on the crystal's structure and ground state.", "r²SCAN binds monovalent Cu in oxides too weakly against divalent Cu and the metal, by about 0.1 eV for each Cu atom in our test against measurement. So it makes Cu₂O unstable against CuO and Cu, though the real one is stable.", "r²SCAN+U can choose the wrong magnetic order, or give one to a crystal that really has none.", "With a U, an order of the d orbitals can distort a crystal far more than it really does."], "caution": "The crystal's structure or ground state is in some doubt; see the notes after the results.", "structure": {"cell": {"a": 5.774, "b": 9.841, "c": 10.501, "alpha": 62.98, "beta": 75.88, "gamma": 87.95}, "sites": [["Cu", "1a", 0, 0, 0], ["Cu", "1a", 0.007, 0.667, 0.499], ["Cu", "1a", 0.2574, 0.4193, 0.4981], ["Cu", "1a", 0.4992, 0.4995, 0.0009], ["Cu", "1a", 0.5064, 0.167, 0.4994], ["Cu", "1a", 0.7575, 0.919, 0.4985], ["Co", "1a", 0.0086, 0.4992, 0.0022], ["Co", "1a", 0.2553, 0.2542, 0.9989], ["Co", "1a", 0.2595, 0.9142, 0.5049], ["Co", "1a", 0.5087, 0.0012, 0.0014], ["Co", "1a", 0.7562, 0.7558, 0.9984], ["Co", "1a", 0.759, 0.4146, 0.5047], ["Te", "1a", 0.1273, 0.2813, 0.2746], ["Te", "1a", 0.3475, 0.8567, 0.7806], ["Te", "1a", 0.628, 0.7823, 0.2737], ["Te", "1a", 0.8465, 0.3566, 0.7805], ["O", "1a", 0.0373, 0.5417, 0.4086], ["O", "1a", 0.0561, 0.7209, 0.8885], ["O", "1a", 0.0605, 0.2242, 0.8815], ["O", "1a", 0.0895, 0.0649, 0.3757], ["O", "1a", 0.1446, 0.5008, 0.6346], ["O", "1a", 0.1824, 0.9948, 0.6381], ["O", "1a", 0.1827, 0.5041, 0.128], ["O", "1a", 0.2252, 0.042, 0.091], ["O", "1a", 0.2872, 0.4658, 0.898], ["O", "1a", 0.31, 0.9781, 0.8815], ["O", "1a", 0.3346, 0.3179, 0.3767], ["O", "1a", 0.3368, 0.8143, 0.3791], ["O", "1a", 0.4045, 0.7749, 0.6354], ["O", "1a", 0.4141, 0.2757, 0.1276], ["O", "1a", 0.4736, 0.2938, 0.5891], ["O", "1a", 0.4772, 0.7855, 0.1215], ["O", "1a", 0.537, 0.0417, 0.4089], ["O", "1a", 0.5543, 0.2217, 0.8881], ["O", "1a", 0.5616, 0.7256, 0.8818], ["O", "1a", 0.5911, 0.5659, 0.3748], ["O", "1a", 0.6444, 0.0013, 0.6348], ["O", "1a", 0.6827, 0.4956, 0.6377], ["O", "1a", 0.6855, 0.0052, 0.1278], ["O", "1a", 0.7283, 0.5433, 0.0889], ["O", "1a", 0.7894, 0.9672, 0.8991], ["O", "1a", 0.8106, 0.4769, 0.8824], ["O", "1a", 0.8344, 0.8175, 0.3771], ["O", "1a", 0.8365, 0.313, 0.3801], ["O", "1a", 0.9026, 0.2746, 0.6356], ["O", "1a", 0.9169, 0.7778, 0.1264], ["O", "1a", 0.9744, 0.793, 0.5893], ["O", "1a", 0.9757, 0.2849, 0.1214]], "relaxed_in": "r²SCAN+U (U = 2.3 eV on Co)", "starting_structure": "a calculated one from the Alexandria database"}, "values": {"mean_charges_e": {"Cu": 1.42, "Co": 1.62, "Te": 3.35, "O": -0.99}, "charges_of_unlike_sites_e": {"Cu1": 1.46, "Cu2": 1.4, "Cu3": 1.4, "Cu4": 1.45, "Cu5": 1.4, "Cu6": 1.4, "Co1": 1.64, "Co2": 1.56, "Co3": 1.68, "Co4": 1.6, "Co5": 1.56, "Co6": 1.68, "O1": -0.84, "O2": -1.1, "O3": -1.11, "O4": -1.11, "O5": -0.92, "O6": -1.0, "O7": -0.97, "O8": -0.81, "O9": -0.88, "O10": -1.11, "O11": -1.08, "O12": -1.12, "O13": -0.94, "O14": -0.99, "O15": -0.82, "O16": -1.01, "O17": -0.84, "O18": -1.1, "O19": -1.11, "O20": -1.11, "O21": -0.92, "O22": -1.0, "O23": -0.97, "O24": -0.83, "O25": -0.87, "O26": -1.1, "O27": -1.08, "O28": -1.13, "O29": -0.94, "O30": -0.98, "O31": -0.82, "O32": -1.0}, "mean_basin_volumes_Å3": {"Cu": 7.9, "Co": 6.9, "Te": 9.0, "O": 12.2}}, "ground_state": {"method": "r²SCAN+U", "program": "our DFT code", "energy_above_hull_meV_per_atom": 134, "magnetic_order": "ferrimagnetic"}, "notes_on_the_results": {"notes": ["The remaining notes are on the crystal's structure and ground state.", "The crystal's relaxation began in space group Cm with 24 atoms in the primitive cell, and didn't keep that symmetry.", "One compound that might be among its lowest competing phases, Cu₅Co₁₉O₃₂ (structure by analogy, space group R3m, with 56 atoms in its primitive cell), went uncalculated, so the energy above the hull may be too low.", "The ground state's band edges weren't searched for again with spin–orbit coupling, so its gap with that may be too wide.", "The crystal has moments on Cu, which has no U, and in our tests on such compounds the gap in r²SCAN+U was typically a third of HSE06's."]}, "run_times": {"this_property": ["Our DFT code, r²SCAN+U single point with Bader charges, with its SCF unconverged (48 atoms, 96 k-points, spin-polarised): 46 min on 16 vCPUs (Intel Xeon).", "Our DFT code, r²SCAN+U single point with Bader charges (48 atoms, 96 k-points, spin-polarised): 32 min on 32 vCPUs (Intel Xeon).", "Together these used 29 vCPU-hours."]}}